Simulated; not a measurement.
{"series": "Capture at the levels of Li_C in diamond", "what_changes": "the charge", "about": "These values are gathered from the members' own records, and the series may have further members that aren't given here. A pair of members is compared in the methods that have both. The methods disagree on it if two put it in opposite orders, each by more than any stated margin, and it's otherwise too close to tell if one is within that margin. Signs are counted likewise. A percentage is null where the mean size is within the margin. Agreement between methods doesn't show that they're right.", "quantities": [{"quantity": "the level above the valence band, in eV", "methods_and_checks": ["DFT, in supercells of 120 to 224 sites, with the screened hybrid HSE06, r²SCAN with 1/ε∞ of exact exchange (DD-r²SCAN), the middle-range hybrid HISS and plain r²SCAN. Each has its own band edges and its own curves, along the line between the two charges' minima. A small v is a vacancy. HSE06's levels passed their lab check, missing 55 measured ones, mostly in Si, Ge and GaN, by 0.13 eV on average (10% of the gap), while HISS's and r²SCAN's failed it. HSE06's differences within a host missed by 0.14 eV, nearly their own mean size, its only three in oxides were about 0.4 eV too shallow, and no gate oxide or silicon nitride was checked."], "members": [{"member": "(+1/0)", "note": "Its own record has further notes.", "HSE06": 0.97, "DD-r²SCAN": 1.12, "r²SCAN": 0.53}, {"member": "(0/-1)", "note": "Its own record has further notes.", "HSE06": 2.36, "DD-r²SCAN": 2.55, "HISS": 2.77, "r²SCAN": 1.88}, {"member": "(-1/-2)", "note": "Its own record has further notes.", "HSE06": 3.3, "DD-r²SCAN": 3.44, "HISS": 3.68, "r²SCAN": 2.83}, {"member": "(-2/-3)", "note": "Its own record has further notes.", "HSE06": 4.31, "DD-r²SCAN": 4.44, "HISS": 4.7, "r²SCAN": 3.83}], "agreement": {"margin": 0.03, "all methods": {"on_each_member's_sign": {"agree": 4, "disagree": 0}, "on_each_pair's_order": {"agree": 6, "disagree": 0}}, "DD-r²SCAN against HSE06": {"on_each_member's_sign": {"agree": 4, "disagree": 0}, "on_each_pair's_order": {"agree": 6, "disagree": 0}, "mean_difference": 0.153, "mean_absolute_difference_as_percent_of_the_mean_size": 5.6, "mean_absolute_difference_in_changes_between_members_as_percent_of_their_mean_size": 1.7}, "r²SCAN against HSE06": {"on_each_member's_sign": {"agree": 4, "disagree": 0}, "on_each_pair's_order": {"agree": 6, "disagree": 0}, "mean_difference": -0.467, "mean_absolute_difference_as_percent_of_the_mean_size": 17.1, "mean_absolute_difference_in_changes_between_members_as_percent_of_their_mean_size": 1.2}, "HISS against HSE06": {"on_each_member's_sign": {"disagree": 0}, "on_each_pair's_order": {"disagree": 0}, "mean_difference": 0.393, "mean_absolute_difference_as_percent_of_the_mean_size": 11.8, "mean_absolute_difference_in_changes_between_members_as_percent_of_their_mean_size": 1.5}}}, {"quantity": "the mean of the two charges' relaxation energies, in eV", "methods_and_checks": ["DFT, in supercells of 120 to 224 sites, with the screened hybrid HSE06, r²SCAN with 1/ε∞ of exact exchange (DD-r²SCAN), the middle-range hybrid HISS and plain r²SCAN. Each has its own band edges and its own curves, along the line between the two charges' minima. A small v is a vacancy. These missed their lab check: 20 in HSE06, mostly in GaN, were too large by 0.17 eV on average (53% of their mean), as an offset and not a factor, though changes within a host were good to 28%."], "members": [{"member": "(+1/0)", "note": "Its own record has further notes.", "HSE06": 0.29, "DD-r²SCAN": 0.25, "r²SCAN": 0.3}, {"member": "(0/-1)", "note": "Its own record has further notes.", "HSE06": 0.18, "DD-r²SCAN": 0.22, "HISS": 0.28, "r²SCAN": 0.16}, {"member": "(-1/-2)", "note": "Its own record has further notes.", "HSE06": 0.17, "DD-r²SCAN": 0.17, "HISS": 0.2, "r²SCAN": 0.16}, {"member": "(-2/-3)", "note": "Its own record has further notes.", "HSE06": 0.22, "DD-r²SCAN": 0.2, "HISS": 0.19, "r²SCAN": 0.19}], "agreement": {"margin": 0.03, "all methods": {"on_each_member's_sign": {"agree": 4, "disagree": 0}}, "DD-r²SCAN against HSE06": {"on_each_member's_sign": {"agree": 4, "disagree": 0}, "on_each_pair's_order": {"disagree": 0, "too_close_to_tell": 4}, "mean_difference": -0.005, "mean_absolute_difference_as_percent_of_the_mean_size": 11.6, "mean_absolute_difference_in_changes_between_members_as_percent_of_their_mean_size": 65.0}, "r²SCAN against HSE06": {"on_each_member's_sign": {"agree": 4, "disagree": 0}, "on_each_pair's_order": {"disagree": 0}, "mean_difference": -0.0125, "mean_absolute_difference_as_percent_of_the_mean_size": 8.1, "mean_absolute_difference_in_changes_between_members_as_percent_of_their_mean_size": 32.5}, "HISS against HSE06": {"on_each_member's_sign": {"disagree": 0}, "on_each_pair's_order": {"agree": 0}, "mean_difference": 0.0333, "mean_absolute_difference_as_percent_of_the_mean_size": 28.1, "mean_absolute_difference_in_changes_between_members_as_percent_of_their_mean_size": 260.0}}}, {"quantity": "the classical barrier to capturing an electron, in eV, where the level is in the gap and the curves give one under 2.5", "methods_and_checks": ["DFT, in supercells of 120 to 224 sites, with the screened hybrid HSE06, r²SCAN with 1/ε∞ of exact exchange (DD-r²SCAN), the middle-range hybrid HISS and plain r²SCAN. Each has its own band edges and its own curves, along the line between the two charges' minima. A small v is a vacancy. These missed their lab check: half of 16 in HSE06 were 0.12 to 2.3 eV where the measured activation energy is under 0.09, so a high one doesn't show that the real capture is slow."], "members": [{"member": "(+1/0)", "note": "Its own record has further notes. HSE06's is not found, as the level stops moving."}, {"member": "(0/-1)", "note": "Its own record has further notes. HSE06's is over 2.5."}, {"member": "(-1/-2)", "note": "Its own record has further notes. HSE06's is over 2.5. r²SCAN's rests on an extended curve."}, {"member": "(-2/-3)", "note": "Its own record has further notes.", "r²SCAN": 0.06}]}]}